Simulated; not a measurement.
{"formula": "C5H4MnN2O5", "space_group": "P2_1", "property": "band gap and magnetic moments under pressure", "method": {"name": "r²SCAN+rVV10, from cells of slightly less and more volume with the shape and atoms relaxed, at 0 K", "program": "dft", "known_error": "In our tests of r²SCAN on nine mostly stiff crystals without moments, the gap's dE/d ln V was on average 1.0 eV from the measured one and its dE/dP 7 meV per GPa, though a soft crystal's error per GPa can be many times that, and those tests say nothing of a magnet's slopes."}, "notes": ["The remaining notes are on the crystal's structure and ground state.", "Without a U, the gap in r²SCAN+rVV10 of a compound with moments on an open d shell can be several times too narrow.", "r²SCAN+rVV10 can choose the wrong magnetic order, or give one to a crystal that really has none."], "values": {"gap_slope_with_pressure_meV_per_GPa": null, "gap_slope_with_log_volume_eV": null, "least_direct_gap_slope_with_log_volume_eV": null, "log_moment_slope_with_log_volume": null, "hydrostatic_bulk_modulus_GPa": null}, "structure": {"cell": {"a": 7.035, "b": 7.152, "c": 7.728, "beta": 117.66}, "sites": [["Mn", "2a", 0.2183, -0.002, 0.3438], ["C", "2a", 0.0667, 0.3241, 0.044], ["C", "2a", 0.1184, 0.7422, 0.6193], ["C", "2a", 0.147, 0.8213, 0.9644], ["C", "2a", 0.2211, 0.7885, 0.8292], ["C", "2a", 0.4916, 0.8503, 0.1183], ["O", "2a", 0.0657, 0.1718, 0.4623], ["O", "2a", 0.0778, 0.3928, 0.8994], ["O", "2a", 0.2295, 0.2571, 0.1918], ["O", "2a", 0.231, 0.7757, 0.5328], ["O", "2a", 0.4559, 0.5325, 0.4479], ["N", "2a", 0.3177, 0.8616, 0.1418], ["N", "2a", 0.4394, 0.8099, 0.9316], ["H", "2a", 0.3552, 0.6127, 0.4688], ["H", "2a", 0.3447, 0.3654, 0.7693], ["H", "2a", 0.3747, 0.4299, 0.3621], ["H", "2a", 0.4531, 0.2929, 0.1228]], "relaxed_in": "r²SCAN+rVV10", "starting_structure": "a measured one from the Crystallography Open Database"}, "ground_state": {"method": "r²SCAN+rVV10", "program": "dft", "energy_above_hull_meV_per_atom": 126, "band_gap_eV": 1.85, "magnetic_order": "antiferromagnetic"}, "notes_on_the_results": {"notes": ["Under pressure the structure rearranges, with atoms moving by up to 0.16 Å, so the numbers that follow may be far off, and don't count as results. With 2% less and more volume (steps of 0.02 in ln V), and the shape and atoms relaxed, in the same magnetic order, the pressure changes by +0.31 and −0.39 GPa, which is a bulk modulus of 17.6 GPa. Each 1% of volume changes a by 0.10%, b by 1.60% and c by −0.70%, and the angles too. The r²SCAN+rVV10 gap changes by −48 meV when squeezed and by +63 meV when stretched, so dE/d ln V is 2.78 eV and dE/dP is −158.2 meV per GPa. The least direct gap changes by −30 meV when squeezed and by +52 meV when stretched. Those make no single slope. The squeezed side alone gives a dE/d ln V of 1.49 eV and the stretched side 2.59, and neither counts as a result. The integral of the spin density's size, which is 0.29 μB per atom, changes by −0.06% when squeezed and by +0.08% when stretched, so d ln m/d ln V is 0.03."]}, "run_times": {"this_property": ["r²SCAN+rVV10 relaxation in a fixed cell, 9 runs (34 atoms, 120 k-points, spin-polarised): from 1.8 min (5 steps) to 3.5 min (8 steps) on 16 vCPUs (AMD EPYC), summing to 24 min.", "r²SCAN+rVV10 single point with band energies, 3 runs (34 atoms, 120 k-points, spin-polarised): from 62 s to 64 s (both of those: bands at 73 k-points) on 16 vCPUs (AMD EPYC), summing to 3.2 min.", "Together these used 7.3 vCPU-hours."]}}